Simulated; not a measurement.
{"formula": "Ca3Ce2ThAs6", "space_group": "C2/m", "property": "band gap", "method": {"name": "HSE06, without phonons or spin–orbit coupling, but for the values that name the coupling", "program": "dft", "known_error": "In our three tests on gaps that end in an empty f level, HSE06 without spin–orbit coupling lay 0 to 1.1 eV above the measured optical gap."}, "notes": ["The change that spin–orbit coupling makes to the gap is from HSE06 made self-consistent with it.", "Coordinates of k are in the reciprocal axes of the conventional cell.", "The remaining notes are on the crystal's structure and ground state.", "r²SCAN leaves the 4f electron of trivalent Ce at the Fermi level, which can make an insulator a metal. A partly filled 4f shell has several states in r²SCAN, and a calculation can end in one that is up to 0.1 eV per atom above the lowest."], "caution": "The crystal's structure or ground state is in some doubt; see the notes after the results.", "values": {"band_gap_eV": 0.94, "gap_type": "indirect", "valence_top_at": "Γ", "conduction_bottom_at": "zone-boundary point k = (0.5, 0.5, −0.5)", "least_direct_gap_eV": 1.16, "least_direct_gap_at": "Γ", "band_gap_with_spin_orbit_eV": 0.88, "least_direct_gap_with_spin_orbit_eV": 0.98}, "structure": {"cell": {"a": 7.353, "b": 12.74, "c": 7.241, "beta": 109.79}, "sites": [["Ca", "2a", 0, 0, 0], ["Ca", "4g", 0, 0.3337, 0], ["Ce", "4h", 0, 0.1668, 0.5], ["Th", "2d", 0, 0.5, 0.5], ["As", "4i", 0.2418, 0, 0.7376], ["As", "8j", 0.2478, 0.3313, 0.7371]], "relaxed_in": "r²SCAN+rVV10", "starting_structure": "a calculated one from the Alexandria database"}, "ground_state": {"method": "r²SCAN+rVV10", "program": "dft", "energy_above_hull_meV_per_atom": 1, "band_gap_eV": 0.7, "band_gap_with_spin_orbit_eV": 0.62, "magnetic_order": "none"}, "notes_on_the_results": {"notes": ["The remaining notes are on the crystal's structure and ground state.", "Its Ce comes out tetravalent, with no moment, which is doubtful in a compound without N, O, F or Cl: in our tests Ce was trivalent in all 30 such compounds that had a gap and a measured structure, though most of their formulas ask for that. So the real crystal, if it exists, may have moments on Ce, and then a narrower gap or none, whatever the method's usual error."]}, "run_times": {"this_property": ["HSE06 single point with band energies, 2 runs (12 atoms): 96 s (18 k-points, bands at 2 k-points) and 9.6 min (60 k-points, bands at 6 k-points) on 16 vCPUs (Intel Xeon).", "HSE06+SOC single point with band energies (12 atoms, 18 k-points, bands at 2 k-points): 13 min on 32 vCPUs (Intel Xeon).", "Together these used 9.8 vCPU-hours."]}}